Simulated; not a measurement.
{"formula": "La3InS6", "space_group": "P2_12_12", "property": "effective masses", "method": {"name": "r²SCAN without spin–orbit coupling or phonons, as the bare bands' conductivity masses, averaged over each edge's carriers at 300 K", "program": "The DFT code and BoltzTraP2 26.3.1", "known_error": "In our tests against HSE06 with spin–orbit coupling, r²SCAN's mean masses were 8% off for the electrons of 12 semiconductors and 13% off for the holes of nine, which were mostly too light."}, "notes": ["A carrier's mass is the harmonic mean over directions.", "The distance to the next band is the least at one k-point, among the states within 0.1 eV of the edge.", "Spin–orbit coupling on its heavy atoms can change the masses markedly.", "The remaining notes are on the crystal's structure and ground state.", "The gap in r²SCAN is typically 20 to 30% too narrow, by our tests."], "values": {"electron_mass_mₑ": 0.68, "electron_masses_by_direction_mₑ": {"along c": 0.44, "along a": 0.7, "along b": 1.5}, "electron_density_of_states_mass_mₑ": 0.74, "effective_density_of_conduction_states_at_300_K_per_cm3": 1.6e+19, "conduction_bottom_at": "Γ", "distance_to_the_next_conduction_band_eV": 0.0, "hole_mass_mₑ": 1.3, "hole_masses_by_direction_mₑ": {"along b": 0.62, "along a": 3.0, "along c": 3.1}, "hole_density_of_states_mass_mₑ": 2.0, "effective_density_of_valence_states_at_300_K_per_cm3": 7e+19, "valence_top_at": "Γ", "distance_to_the_next_valence_band_eV": 0.0}, "structure": {"cell": {"a": 14.012, "b": 17.003, "c": 4.09}, "sites": [["La", "4c", 0.0355, 0.2203, 0.2474], ["La", "4c", 0.1914, 0.6421, 0.2463], ["La", "4c", 0.2486, 0.3899, 0.2427], ["In", "2a", 0, 0, 0.9244], ["In", "2b", 0, 0.5, 0.7462], ["S", "4c", 0.0193, 0.3984, 0.2461], ["S", "4c", 0.103, 0.912, 0.2628], ["S", "4c", 0.1058, 0.1068, 0.7489], ["S", "4c", 0.114, 0.7432, 0.7476], ["S", "4c", 0.1767, 0.2823, 0.7447], ["S", "4c", 0.1861, 0.5168, 0.7459]], "relaxed_in": "r²SCAN", "starting_structure": "a measured one from the Crystallography Open Database"}, "ground_state": {"method": "r²SCAN", "program": "dft", "energy_above_hull_meV_per_atom": 0, "magnetic_order": "none"}, "run_times": {"this_property": ["r²SCAN single point with band energies, 6 runs (40 atoms, 10 k-points): from 45 s (bands at 20 k-points) to 7.6 min (bands at 320 k-points) on 16 vCPUs (AMD EPYC), summing to 26 min.", "BoltzTraP2, band interpolation and Boltzmann transport (40 atoms, 10 bands, 552 irreducible k-points): 7 s on 4 vCPUs (AMD EPYC).", "Together these used 7.1 vCPU-hours."]}}